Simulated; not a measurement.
{"formula": "C7H13Cl2N3OPt", "space_group": "P-1", "property": "electric field gradients and quadrupole couplings", "method": {"name": "r²SCAN+rVV10", "program": "dft", "known_error": "In our tests on 74 crystals, 83 quadrupole couplings of various elements lay typically 10% from the measured ones, and within 25% four times in five, though small ones can be far off."}, "notes": ["The gradients are for atoms at rest. Vzz is the tensor's principal value of largest size. A coupling is the size of eQVzz/h, for the isotope's tabulated quadrupole moment Q (Stone, IAEA, INDC(NDS)-0833, 2021). A site's number counts its element's sites in the structure's order.", "Spin–orbit coupling is left out, which can move the gradients at and beside Pt. In our tests it moved some heavy elements' by next to nothing, and Bi's in Bi₂Se₃ by over half.", "Our tests had no ²H, and no ¹⁴N in a molecule. Where water or a CH₃, NH₃ or NH₄ group turns, a measured coupling is an average, and can be far smaller.", "The remaining notes are on the crystal's structure and ground state.", "In a crystal of molecules, the gap in r²SCAN+rVV10 was typically 35 to 45% narrower than by G₀W₀ in our tests.", "With spin–orbit coupling a gap in r²SCAN+rVV10 is usually too narrow, so it needn't be nearer the real one than the gap without."], "caution": "Some of these results are doubtful; see the notes after them.", "values": {"sites": {"N1": {"Vzz_1e21_V_per_m2": 3.98, "asymmetry": 0.54, "isotope": "14N", "quadrupole_coupling_size_MHz": 1.97, "highest_NQR_line_MHz": 1.74}, "N2": {"Vzz_1e21_V_per_m2": -2.72, "asymmetry": 0.53, "isotope": "14N", "quadrupole_coupling_size_MHz": 1.34, "highest_NQR_line_MHz": 1.18}, "N3": {"Vzz_1e21_V_per_m2": 3.71, "asymmetry": 0.99, "isotope": "14N", "quadrupole_coupling_size_MHz": 1.84, "highest_NQR_line_MHz": 1.83}, "H1": {"Vzz_1e21_V_per_m2": 2.51, "asymmetry": 0.07, "isotope": "2H", "quadrupole_coupling_size_MHz": 0.174, "highest_NQR_line_MHz": 0.133}, "H2": {"Vzz_1e21_V_per_m2": 3.9, "asymmetry": 0.11, "isotope": "2H", "quadrupole_coupling_size_MHz": 0.27, "highest_NQR_line_MHz": 0.21}, "H3": {"Vzz_1e21_V_per_m2": 3.22, "asymmetry": 0.08, "isotope": "2H", "quadrupole_coupling_size_MHz": 0.223, "highest_NQR_line_MHz": 0.171}, "H4": {"Vzz_1e21_V_per_m2": 2.77, "asymmetry": 0.09, "isotope": "2H", "quadrupole_coupling_size_MHz": 0.192, "highest_NQR_line_MHz": 0.148}, "H5": {"Vzz_1e21_V_per_m2": 3.51, "asymmetry": 0.13, "isotope": "2H", "quadrupole_coupling_size_MHz": 0.242, "highest_NQR_line_MHz": 0.19}, "H6": {"Vzz_1e21_V_per_m2": 2.87, "asymmetry": 0.06, "isotope": "2H", "quadrupole_coupling_size_MHz": 0.198, "highest_NQR_line_MHz": 0.152}, "H7": {"Vzz_1e21_V_per_m2": 2.5, "asymmetry": 0.07, "isotope": "2H", "quadrupole_coupling_size_MHz": 0.173, "highest_NQR_line_MHz": 0.133}, "H8": {"Vzz_1e21_V_per_m2": 2.68, "asymmetry": 0.06, "isotope": "2H", "quadrupole_coupling_size_MHz": 0.185, "highest_NQR_line_MHz": 0.142}, "H9": {"Vzz_1e21_V_per_m2": 2.74, "asymmetry": 0.02, "isotope": "2H", "quadrupole_coupling_size_MHz": 0.19, "highest_NQR_line_MHz": 0.143}, "H10": {"Vzz_1e21_V_per_m2": 2.83, "asymmetry": 0.06, "isotope": "2H", "quadrupole_coupling_size_MHz": 0.196, "highest_NQR_line_MHz": 0.15}, "H11": {"Vzz_1e21_V_per_m2": 3.09, "asymmetry": 0.08, "isotope": "2H", "quadrupole_coupling_size_MHz": 0.214, "highest_NQR_line_MHz": 0.165}, "H12": {"Vzz_1e21_V_per_m2": 2.8, "asymmetry": 0.08, "isotope": "2H", "quadrupole_coupling_size_MHz": 0.193, "highest_NQR_line_MHz": 0.149}, "H13": {"Vzz_1e21_V_per_m2": 2.68, "asymmetry": 0.06, "isotope": "2H", "quadrupole_coupling_size_MHz": 0.185, "highest_NQR_line_MHz": 0.142}, "Pt": {"Vzz_1e21_V_per_m2": null}, "C1": {"Vzz_1e21_V_per_m2": 3.12, "asymmetry": 0.5}, "C2": {"Vzz_1e21_V_per_m2": -2.77, "asymmetry": 0.7}, "C3": {"Vzz_1e21_V_per_m2": 2.65, "asymmetry": 0.16}, "C4": {"Vzz_1e21_V_per_m2": 3.97, "asymmetry": 0.14}, "C5": {"Vzz_1e21_V_per_m2": -2.69, "asymmetry": 0.69}, "C6": {"Vzz_1e21_V_per_m2": 2.76, "asymmetry": 0.24}, "C7": {"Vzz_1e21_V_per_m2": 3.09, "asymmetry": 0.44}, "O": {"Vzz_1e21_V_per_m2": -13.8, "asymmetry": 0.82, "isotope": "17O", "quadrupole_coupling_size_MHz": 8.57, "highest_NQR_line_MHz": 2.34}, "Cl1": {"Vzz_1e21_V_per_m2": 16.3, "asymmetry": 0.13, "Vzz_axis": "towards a neighbouring Pt", "isotope": "35Cl", "quadrupole_coupling_size_MHz": 32.3, "highest_NQR_line_MHz": 16.2}, "Cl2": {"Vzz_1e21_V_per_m2": 2.73, "asymmetry": 0.68, "Vzz_axis": "at 17° to the line to its nearest atom, an H", "isotope": "35Cl", "quadrupole_coupling_size_MHz": 5.4, "highest_NQR_line_MHz": 2.9}}}, "structure": {"cell": {"a": 6.95, "b": 8.585, "c": 9.776, "alpha": 73.16, "beta": 81.05, "gamma": 78.13}, "sites": [["N", "2i", 0.229, 0.2965, 0.2415], ["N", "2i", 0.2464, 0.0027, 0.2023], ["N", "2i", 0.2507, 0.816, 0.4673], ["H", "2i", 0.0068, 0.3321, 0.1067], ["H", "2i", 0.1066, 0.3992, 0.5998], ["H", "2i", 0.1091, 0.798, 0.5054], ["H", "2i", 0.1321, 0.3837, 0.2828], ["H", "2i", 0.1816, 0.5037, 0.6818], ["H", "2i", 0.2118, 0.1811, 0.8532], ["H", "2i", 0.2351, 0.3833, 0.0121], ["H", "2i", 0.2576, 0.617, 0.3753], ["H", "2i", 0.2792, 0.8845, 0.853], ["H", "2i", 0.3263, 0.6661, 0.0819], ["H", "2i", 0.3319, 0.7636, 0.5533], ["H", "2i", 0.367, 0.3295, 0.2259], ["H", "2i", 0.483, 0.6892, 0.3545], ["Pt", "2i", 0.2415, 0.0648, 0.3776], ["C", "2i", 0.168, 0.2946, 0.1019], ["C", "2i", 0.2186, 0.1247, 0.0806], ["C", "2i", 0.2319, 0.0843, 0.952], ["C", "2i", 0.2689, 0.9185, 0.9527], ["C", "2i", 0.2839, 0.8409, 0.207], ["C", "2i", 0.2937, 0.7954, 0.0809], ["C", "2i", 0.3233, 0.7281, 0.3525], ["O", "2i", 0.0728, 0.5006, 0.6302], ["Cl", "2i", 0.2372, 0.1406, 0.5874], ["Cl", "2i", 0.3638, 0.5835, 0.7893]], "relaxed_in": "r²SCAN+rVV10", "starting_structure": "a measured one from the Crystallography Open Database"}, "ground_state": {"method": "r²SCAN+rVV10", "program": "dft", "energy_above_hull_meV_per_atom": 158, "magnetic_order": "none"}, "notes_on_the_results": {"notes": ["In 10²¹ V/m², Vzz comes out as +18.1 (asymmetry 0.45) at Pt. That isn't given as a value, since it's what is left of large parts that cancel, on which our codes have disagreed.", "By Löwdin's projections, Cl1's p orbital along the axis of Vzz holds 1.67 electrons, and the two across it 1.94 each on average; Cl2's p orbital along the axis of Vzz holds 1.84 electrons, and the two across it 1.92 each on average. These counts move charge from anions to cations, so they compare only between sites with like neighbours, and to about 0.03 electron. In our tests such counts followed large changes of a gradient, but not always those of about 10%.", "Where the asymmetry is near 1, Vzz's sign and axis say little."]}, "run_times": {"this_property": ["r²SCAN+rVV10 single point with electric field gradients (54 atoms, 80 k-points): 22 s on 16 vCPUs (AMD EPYC).", "r²SCAN+rVV10 single point (54 atoms, 80 k-points): 25 s on 16 vCPUs (AMD EPYC).", "Together these used 13 vCPU-minutes."]}}